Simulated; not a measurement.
{"formula": "CrMn2Ru3", "space_group": "C2/c", "property": "electric field gradients and quadrupole couplings", "method": {"name": "r²SCAN", "program": "dft", "known_error": "In our tests on 74 crystals, none a known magnet or with a U, 83 quadrupole couplings lay typically 10% from the measured ones, but small ones can be far off, and in four salts with nearly degenerate d orbitals Fe's Mössbauer splittings were mostly 1.6 to 3 times too large."}, "notes": ["The gradients are for atoms at rest. Vzz is the tensor's principal value of largest size. A coupling is the size of eQVzz/h, for the isotope's tabulated quadrupole moment Q (Stone, IAEA, INDC(NDS)-0833, 2021). A site's number counts its element's sites in the structure's order.", "The gradients are those of the magnetic state, whose order, uneven filling of the orbitals or slight distortion can give a site a gradient or an asymmetry that the structure's symmetry forbids. Where it makes a site's atoms differ, the largest is given. An NQR line leaves out the hyperfine field of that order, which would split it.", "The remaining notes are on the crystal's structure and ground state.", "r²SCAN puts the magnetic metals Cr, Fe and Co too low in energy beside many of their compounds, so one that has been made can seem unstable, most of all where that element is among its competing phases.", "r²SCAN can give a metal moments that are too large, or that the real one lacks, and can choose the wrong order.", "r²SCAN's large moments on Mn made several metals' volumes over 5% too large in our tests."], "caution": "Some of these results are doubtful; see the notes after them.", "structure": {"cell": {"a": 13.351, "b": 5.34, "c": 4.658, "beta": 103.17}, "sites": [["Cr", "4e", 0, 0.1324, 0.25], ["Mn", "8f", 0.1674, 0.378, 0.534], ["Ru", "4e", 0, 0.631, 0.25], ["Ru", "8f", 0.1665, 0.1231, 0.022]], "relaxed_in": "r²SCAN", "starting_structure": "a calculated one from the Alexandria database"}, "values": {"sites": {"Cr": {"Vzz_1e21_V_per_m2": 1.65, "asymmetry": 0.19, "isotope": "53Cr", "quadrupole_coupling_size_MHz": 5.99, "highest_NQR_line_MHz": 3.01}, "Mn": {"Vzz_1e21_V_per_m2": 1.38, "asymmetry": 0.5, "Vzz_axis": "at 76° to its shortest bond (to Ru)", "isotope": "55Mn", "quadrupole_coupling_size_MHz": 11.0, "highest_NQR_line_MHz": 3.17}, "Ru1": {"Vzz_1e21_V_per_m2": -3.09, "asymmetry": 0.73, "isotope": "101Ru", "quadrupole_coupling_size_MHz": 34.3, "highest_NQR_line_MHz": 9.5}, "Ru2": {"Vzz_1e21_V_per_m2": 1.56, "asymmetry": 0.71, "isotope": "101Ru", "quadrupole_coupling_size_MHz": 17.4, "highest_NQR_line_MHz": 4.83}}}, "ground_state": {"method": "r²SCAN", "program": "dft", "energy_above_hull_meV_per_atom": 126, "magnetic_order": "antiferromagnetic"}, "notes_on_the_results": {"notes": ["By Löwdin's projections, Mn's d orbitals hold 5.58 electrons, and dxy + dx²−y² − (dxz + dyz)/2 − dz² is +0.03, with z along the axis of Vzz. These counts move charge from anions to cations, so they compare only between sites with like neighbours, and to about 0.03 electron. A positive imbalance makes Vzz more positive, but uneven p orbitals, which aren't counted, often outweigh it.", "At Cr, Ru1 and Ru2, a coarser mesh of k-points may change the gradient by up to a quarter, or by 0.04 × 10²¹ V/m² where it is small.", "The remaining notes are on the crystal's structure and ground state.", "Against the structure on which the magnetic orders were first compared, the lowest one's relaxation strains the crystal by up to 1.9% and shifts atoms by up to 0.11 Å."]}, "run_times": {"this_property": ["r²SCAN single point with electric field gradients, 2 runs (12 atoms, spin-polarised): 3.2 min (540 k-points) and 5.8 min (1,152 k-points) on 16 vCPUs (Intel Xeon).", "r²SCAN single point (12 atoms, 576 k-points, spin-polarised): 4.1 min on 16 vCPUs (Intel Xeon).", "Together these used 3.5 vCPU-hours."]}}